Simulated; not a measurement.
{"formula": "Cs2CaAg2(SCN)6·2H2O", "space_group": "P2_1/c", "property": "spin–orbit splittings at the band edges", "method": {"name": "r²SCAN with spin–orbit coupling", "program": "dft", "known_error": "In our tests on 11 semiconductors with no atom heavier than tellurium, r²SCAN's split-off energies were typically 5% under the measured ones (in Carrier and Wei, arXiv:cond-mat/0403409), while its gaps are usually too narrow, and its spin splittings have had only one test against measurement (Sakano et al., arXiv:1205.3005)."}, "notes": ["The bands, and so the gap, were made self-consistent with spin–orbit coupling, with no atom moved.", "The crystal has an inversion, which with time reversal keeps every level twofold, so no band's spins are split.", "Coordinates of k are in the reciprocal axes of the conventional cell.", "The remaining notes are on the crystal's structure and ground state.", "r²SCAN+rVV10 puts Cu's and Ag's filled d levels too high, so such a compound's gap is typically 0.6 to 1.1 eV too narrow, and can close."], "structure": {"cell": {"a": 7.78, "b": 18.931, "c": 7.557, "beta": 94.67}, "sites": [["Cs", "4e", 0.2448, 0.1109, 0.4823], ["Ag", "4e", 0.2777, 0.7176, 0.9786], ["Ca", "2a", 0, 0, 0], ["C", "4e", 0.0017, 0.6778, 0.6393], ["C", "4e", 0.1884, 0.562, 0.12], ["C", "4e", 0.4706, 0.1523, 0.9625], ["O", "4e", 0.2941, 0.0153, 0.1059], ["N", "4e", 0.0359, 0.12, 0.9027], ["N", "4e", 0.0998, 0.5431, 0.2294], ["N", "4e", 0.4759, 0.1038, 0.8655], ["H", "4e", 0.3691, 0.5256, 0.6316], ["H", "4e", 0.3521, 0.0435, 0.0207], ["S", "4e", 0.0541, 0.7419, 0.2053], ["S", "4e", 0.3053, 0.5844, 0.9596], ["S", "4e", 0.4574, 0.2174, 0.1036]], "relaxed_in": "r²SCAN+rVV10", "starting_structure": "a measured one from the Crystallography Open Database"}, "values": {"r²SCAN_gap_without_the_coupling_eV": 3.7, "r²SCAN_gap_with_the_coupling_eV": 3.7, "valence_top_at": "zone-boundary point k = (0.5, 0, 0)", "conduction_bottom_at": "Γ", "valence_spin_splitting_meV": 0, "valence_spin_splitting_coefficient_α_eV_Å": 0, "conduction_spin_splitting_meV": 0, "conduction_spin_splitting_coefficient_α_eV_Å": 0}, "ground_state": {"method": "r²SCAN+rVV10", "program": "dft", "energy_above_hull_meV_per_atom": 158, "magnetic_order": "none"}, "notes_on_the_results": {"notes": ["Without the coupling, neither edge is a threefold level that lies clear of the other bands, so no split-off energy is given."]}, "run_times": {"this_property": ["r²SCAN single point, 2 runs (58 atoms): 10 s (8 k-points) and 28 s (36 k-points) on 16 vCPUs (AMD EPYC).", "r²SCAN single point with band energies, 2 runs (58 atoms, 8 k-points): 23 s (bands at 20 k-points) and 40 s (bands at 43 k-points) on 16 vCPUs.", "r²SCAN+SOC single point with band energies (58 atoms, 8 k-points, with a search for the band edges over many further k-points): 60 s on 16 vCPUs (AMD EPYC).", "Together these used 43 vCPU-minutes."]}}